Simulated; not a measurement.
{"formula": "LiLa4CuO8", "space_group": "Cmmm", "property": "Bader charges", "method": {"name": "r²SCAN, with Bader's analysis of the density", "program": "our DFT code", "known_error": "In our tests on over 100 crystals, our DFT code's and VASP's mean charges of an element differed by 0.01 e in the median, and by about 0.3 e at most, in perchlorates, where our DFT code's match a calculation with all the electrons."}, "notes": ["Sites are numbered by element in the order of the structure's list, and are given only where an element's atoms differ by 0.05 e or more.", "A Bader charge is not an oxidation state: in a salt it's usually smaller, and in an alloy it also counts how the atoms share the space.", "Our own script averages the atoms' charges, and gives any maximum of the density on a bond between two like atoms of a non-metal or metalloid to those atoms.", "The remaining notes are on the crystal's structure and ground state.", "In our tests on oxides and fluorides of Cu or Ag that is beyond divalent, the gap in r²SCAN was typically 45 to 65% narrower than HSE06's, which may itself be too wide."], "caution": "The crystal's structure or ground state is in some doubt; see the notes after the results.", "structure": {"cell": {"a": 5.267, "b": 13.195, "c": 5.259}, "sites": [["Li", "2a", 0, 0, 0], ["La", "4i", 0, 0.3609, 0], ["La", "4j", 0, 0.1377, 0.5], ["Cu", "2c", 0.5, 0, 0.5], ["O", "4i", 0, 0.1785, 0], ["O", "4j", 0, 0.3149, 0.5], ["O", "8o", 0.2578, 0, 0.2561]], "relaxed_in": "r²SCAN", "starting_structure": "a measured one from the Crystallography Open Database"}, "values": {"mean_charges_e": {"Li": 0.89, "La": 2.11, "Cu": 1.27, "O": -1.33}, "charges_of_unlike_sites_e": {"O1": -1.42, "O2": -1.4, "O3": -1.24}, "mean_basin_volumes_Å3": {"Li": 2.6, "La": 17.6, "Cu": 7.5, "O": 12.8}}, "ground_state": {"method": "r²SCAN", "program": "our DFT code", "energy_above_hull_meV_per_atom": 0, "magnetic_order": "none"}, "notes_on_the_results": {"notes": ["The remaining notes are on the crystal's structure and ground state.", "Learned potentials relaxed some other structures of this formula and put them higher, and DFT didn't calculate them, so one may still be lower."]}, "run_times": {"this_property": ["Our DFT code, r²SCAN single point with Bader charges (14 atoms, 200 k-points): 14 s on 4 vCPUs (AMD EPYC)."]}}